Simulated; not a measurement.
{"material": "amorphous SiO₂/largely crystalline HfO₂ with an oxide layer of 75% Ba and 25% Mg", "family": "dipole layers between amorphous silica and largely crystalline hafnia", "design": {"dopant": "Ba", "codopant": "Mg", "share": 25}, "added_cations_1e14_per_cm2": {"Ba": 5.44, "Mg": 1.81}, "method": "Learned potentials made this structure. NEP89 quenched the two films, and PET-MAD relaxed them, and then, with every mass set to 25 u, melted the middle of the stack at 5000 K, held it at 3200 K for 4.5 ps, cooled it to 1400 K in 9 ps and then to 100 K, and relaxed it. r²SCAN at 500 eV (PAW, Γ point, dipole correction) then relaxed it for up to 12 steps, towards 0.12 eV/Å. Atoms tagged 0 stayed where the potentials put them, and those tagged 2 moved as one body. The undoped stacks' and crystalline oxides' values were calculated beforehand in the DFT code, with the same PAW files. A threshold shift is the vacuum step of a blank, which is the same stack with a layer of HfO₂, less this stack's.", "check_against_measurements": "This method missed its check: for six elements, differences between mean shifts were 0.32 V off, where 0.25 was allowed and predicting no change gives 0.44. That supports a large change's direction, and not its size. The other quantities are unchecked. No measured shift was compared for Ba.", "limits": "There is no silicon channel, gate metal or fixed charge, and the layer was put at the interface by hand. The potentials have no explicit long-range electrostatics. PET-MAD's energies favour large dipoles more than r²SCAN's do, so it probably exaggerates differences between layers. The slab's free faces can set its gap. The melt's height is fixed by an assumed volume for each oxide, which the added thickness mostly repeats.", "note": "This is one small glass. Its step scatters from glass to glass by 0.6 to 1.2 V, depending on the layer, so only the mean of many is a prediction. A state's shares are as the DFT code divides it among the atoms, and another division would give other shares.", "zero_of_the_shifts": "The blank only adds HfO₂ to HfO₂, which should shift nothing, yet its vacuum step lies 0.26 ± 0.05 V from that of the stack with no layer, for an unknown cause. So the zero of these shifts is unsure by about that much, and those from the blank were mostly more negative than the measured ones.", "threshold_shift_of_all_cells_V": {"mean": -1.314, "standard_error": 0.082, "cells": 126, "mean_from_the_stack_with_no_layer": -1.048}, "r2SCAN": {"vacuum_step_hafnia_less_silica_eV": -0.209, "slab_gap_eV": 3.373, "highest_filled_state_shares": {"O": 0.84, "Si": 0.0, "Hf": 0.01, "Ba": 0.15, "Mg": 0.0}, "lowest_empty_state_shares": {"O": 0.63, "Si": 0.13, "Hf": 0.07, "Ba": 0.16, "Mg": 0.01}, "threshold_shift_V": -1.219, "largest_force_left_eV_per_angstrom": 0.117, "dopants": {"Ba": {"effective_coordination_number": 4.64, "oxygen_bond_angstrom": 2.631, "share_of_its_oxygens_on_Si": 0.35, "share_of_its_oxygens_on_Hf": 0.69}, "Mg": {"effective_coordination_number": 4.22, "oxygen_bond_angstrom": 2.051, "share_of_its_oxygens_on_Si": 0.25, "share_of_its_oxygens_on_Hf": 0.75}}, "Si_O_Si_bridges": 45, "oxygens_on_one_Si": 6, "O_O_bonds": 0}, "structure_from_the_learned_potentials": {"cell_angstrom": [10.5, 10.5, 29.0], "elements": "O Si Si Si O O O Si O O O Si Si O Si O Si Si Si O Si O O Si O O O Si Si O O O O O Si O O Si O O Si O O O O Si O O Si O O O O Si O Si O O O Si Si O O Si O O O O O O O O O O O O O O O Hf O O O Hf O O O Hf O O Hf O Hf O O O O Hf O O O Hf O O Hf O O Hf Hf Hf O O O Hf O Hf O O O O O Hf Hf Hf Hf O O O Hf Hf O O Hf O O O Hf Hf Hf O Hf O O O O Ba Ba Ba Ba O O Ba O Mg O O Ba O Mg O", "tags": "0011110000011011100100011010011000111010011111001101010011111000110111101221211111121212122121112112222112212112212122121212211112221222112122211111111111111111", "positions_angstrom": [[3.377, 3.662, 5.754], [4.443, 4.417, 6.738], [7.158, 6.589, 8.866], [2.57, 2.419, 13.592], [5.926, 5.854, 12.186], [0.642, 6.447, 12.278], [4.053, 10.207, 8.202], [3.452, 9.07, 7.199], [10.32, 10.194, 5.567], [0.429, 7.787, 6.85], [9.6, 4.135, 7.065], [3.428, 9.042, 11.983], [4.354, 0.511, 9.609], [0.727, 4.237, 5.11], [5.71, 2.694, 12.864], [3.822, 2.046, 9.811], [0.671, 7.759, 11.338], [1.226, 7.245, 8.199], [0.24, 4.218, 8.184], [3.476, 6.012, 13.16], [5.361, 7.169, 6.682], [0.87, 9.965, 8.022], [9.397, 2.346, 5.076], [8.677, 9.025, 10.367], [0.682, 1.291, 9.911], [4.699, 8.564, 6.295], [8.13, 1.945, 10.574], [9.644, 3.925, 5.478], [10.428, 0.563, 8.697], [3.787, 10.168, 10.859], [9.216, 10.125, 9.298], [4.219, 6.012, 6.615], [7.773, 5.666, 7.709], [6.551, 6.678, 5.69], [1.162, 2.399, 10.999], [5.795, 3.364, 11.341], [9.83, 3.779, 9.448], [0.819, 9.331, 6.522], [6.222, 1.184, 12.382], [2.749, 7.837, 8.037], [1.814, 3.294, 5.956], [8.093, 7.658, 9.661], [2.014, 1.756, 12.196], [2.331, 1.404, 14.81], [6.664, 3.452, 13.865], [4.309, 6.136, 11.81], [6.019, 4.172, 6.345], [0.948, 5.666, 8.295], [6.973, 0.846, 10.961], [5.972, 0.676, 9.712], [9.992, 1.498, 7.444], [9.734, 8.559, 11.515], [1.41, 1.772, 5.546], [3.52, 3.668, 9.74], [2.364, 9.515, 6.071], [7.235, 5.285, 6.2], [4.161, 7.683, 11.355], [1.932, 3.598, 10.204], [0.778, 7.673, 9.715], [9.071, 3.246, 10.763], [6.568, 4.754, 11.171], [4.112, 3.984, 8.262], [5.928, 7.349, 8.21], [10.37, 1.303, 5.862], [6.496, 5.421, 9.746], [10.303, 2.934, 11.757], [1.483, 3.366, 7.554], [7.574, 9.85, 11.242], [3.813, 9.445, 13.486], [8.168, 4.452, 11.392], [3.928, 4.998, 10.671], [8.346, 4.826, 5.083], [8.763, 6.376, 20.222], [3.499, 5.179, 22.106], [10.498, 10.428, 22.103], [7.098, 1.392, 18.155], [6.998, 7.707, 21.916], [5.033, 3.807, 19.548], [1.426, 8.908, 19.449], [1.94, 10.495, 18.395], [5.284, 6.961, 20.07], [1.778, 1.18, 20.273], [9.229, 9.276, 17.041], [10.499, 3.705, 23.492], [1.801, 8.777, 11.928], [8.747, 2.412, 23.863], [10.465, 6.666, 17.999], [1.748, 1.042, 22.386], [0.398, 7.157, 15.173], [5.248, 7.664, 23.871], [3.499, 3.704, 23.488], [3.399, 1.55, 18.084], [5.25, 1.041, 22.386], [5.053, 0.0, 16.287], [1.75, 6.538, 20.356], [7.601, 6.871, 17.942], [3.497, 2.453, 21.902], [9.099, 7.364, 16.396], [5.282, 1.314, 20.184], [1.752, 4.852, 23.922], [3.498, 10.426, 22.1], [8.748, 6.297, 22.403], [1.748, 2.411, 23.856], [8.965, 8.913, 19.852], [10.47, 2.518, 19.693], [8.749, 10.108, 23.92], [10.499, 5.181, 22.11], [7.176, 7.734, 19.726], [10.498, 8.961, 23.498], [1.762, 5.834, 14.058], [2.023, 9.522, 16.612], [5.248, 2.41, 23.858], [10.491, 2.457, 21.905], [8.847, 5.03, 18.373], [5.249, 4.851, 23.921], [0.042, 7.534, 19.821], [10.49, 7.708, 21.917], [8.746, 7.665, 23.878], [8.049, 7.723, 14.794], [6.997, 2.455, 21.903], [8.761, 1.206, 20.235], [8.748, 1.044, 22.388], [6.898, 2.805, 19.707], [5.251, 6.293, 22.399], [7.0, 3.704, 23.491], [8.585, 0.667, 14.672], [3.824, 9.622, 19.049], [0.056, 0.9, 18.288], [5.256, 0.279, 18.22], [3.499, 8.96, 23.495], [7.0, 5.18, 22.108], [1.75, 10.107, 23.917], [8.641, 10.423, 18.585], [5.247, 10.106, 23.918], [1.746, 7.665, 23.87], [8.75, 4.853, 23.924], [3.347, 7.784, 19.755], [3.442, 2.647, 19.844], [6.999, 8.959, 23.497], [10.039, 3.473, 17.888], [1.749, 6.294, 22.4], [6.999, 10.426, 22.103], [3.496, 7.704, 21.914], [8.855, 5.286, 16.214], [6.691, 9.42, 18.754], [0.082, 10.007, 14.497], [8.008, 2.64, 15.918], [8.623, 5.673, 13.66], [5.168, 5.584, 17.436], [1.737, 3.811, 13.903], [3.25, 7.001, 18.03], [1.723, 3.44, 16.721], [4.166, 2.666, 13.351], [3.376, 10.274, 15.302], [2.539, 5.703, 15.83], [7.13, 4.077, 18.102], [6.634, 9.711, 14.292], [8.767, 3.735, 20.034], [1.758, 7.317, 16.799], [1.762, 3.595, 19.39]]}, "structure_after_r2SCAN": {"cell_angstrom": [10.5, 10.5, 29.0], "elements": "O Si Si Si O O O Si O O O Si Si O Si O Si Si Si O Si O O Si O O O Si Si O O O O O Si O O Si O O Si O O O O Si O O Si O O O O Si O Si O O O Si Si O O Si O O O O O O O O O O O O O O O Hf O O O Hf O O O Hf O O Hf O Hf O O O O Hf O O O Hf O O Hf O O Hf Hf Hf O O O Hf O Hf O O O O O Hf Hf Hf Hf O O O Hf Hf O O Hf O O O Hf Hf Hf O Hf O O O O Ba Ba Ba Ba O O Ba O Mg O O Ba O Mg O", "tags": "0011110000011011100100011010011000111010011111001101010011111000110111101221211111121212122121112112222112212112212122121212211112221222112122211111111111111111", "positions_angstrom": [[3.377, 3.662, 5.754], [4.443, 4.417, 6.738], [7.156, 6.578, 8.873], [2.704, 2.181, 13.575], [5.996, 5.787, 12.184], [0.709, 6.31, 12.199], [4.053, 10.207, 8.202], [3.452, 9.07, 7.199], [10.32, 10.194, 5.567], [0.429, 7.787, 6.85], [9.6, 4.135, 7.065], [3.546, 8.921, 11.91], [4.407, 0.468, 9.61], [0.727, 4.237, 5.11], [5.831, 2.57, 12.883], [3.894, 2.005, 9.786], [0.736, 7.659, 11.334], [1.226, 7.245, 8.199], [0.24, 4.218, 8.184], [3.53, 5.99, 13.056], [5.361, 7.169, 6.682], [0.87, 9.965, 8.022], [9.397, 2.346, 5.076], [8.758, 8.958, 10.36], [0.701, 1.267, 9.906], [4.699, 8.564, 6.295], [8.199, 1.849, 10.554], [9.644, 3.925, 5.478], [10.428, 0.563, 8.697], [3.829, 10.108, 10.832], [9.246, 10.084, 9.292], [4.219, 6.012, 6.615], [7.773, 5.666, 7.709], [6.551, 6.678, 5.69], [1.217, 2.321, 11.032], [5.889, 3.286, 11.378], [9.878, 3.712, 9.437], [0.819, 9.331, 6.522], [6.322, 1.07, 12.38], [2.749, 7.837, 8.037], [1.814, 3.294, 5.956], [8.143, 7.613, 9.639], [2.08, 1.592, 12.17], [2.609, 1.12, 14.774], [6.825, 3.252, 13.908], [4.401, 6.084, 11.749], [6.019, 4.172, 6.345], [0.948, 5.666, 8.295], [7.038, 0.752, 10.949], [6.027, 0.608, 9.705], [9.992, 1.498, 7.444], [9.807, 8.49, 11.514], [1.41, 1.772, 5.546], [3.562, 3.612, 9.742], [2.364, 9.515, 6.071], [7.235, 5.285, 6.2], [4.28, 7.603, 11.208], [1.994, 3.528, 10.259], [0.788, 7.67, 9.701], [9.121, 3.159, 10.738], [6.616, 4.693, 11.158], [4.112, 3.984, 8.262], [5.928, 7.349, 8.21], [10.37, 1.303, 5.862], [6.508, 5.404, 9.751], [10.346, 2.881, 11.761], [1.483, 3.366, 7.554], [7.624, 9.751, 11.215], [4.04, 9.266, 13.383], [8.217, 4.382, 11.312], [4.021, 4.913, 10.654], [8.346, 4.826, 5.083], [9.326, 5.809, 20.096], [4.075, 4.573, 21.978], [11.074, 9.822, 21.975], [7.656, 0.845, 18.012], [7.574, 7.1, 21.788], [5.602, 3.236, 19.426], [1.988, 8.305, 19.226], [2.495, 9.977, 18.293], [5.849, 6.4, 19.913], [2.364, 0.583, 20.147], [9.703, 8.833, 16.857], [11.075, 3.099, 23.364], [1.914, 8.641, 11.913], [9.323, 1.805, 23.735], [10.961, 6.158, 17.862], [2.324, 0.436, 22.258], [0.695, 6.876, 15.079], [5.824, 7.058, 23.743], [4.075, 3.098, 23.36], [3.961, 1.013, 17.956], [5.826, 0.435, 22.258], [5.572, -0.426, 16.126], [2.309, 5.965, 20.222], [8.108, 6.308, 17.87], [4.073, 1.846, 21.774], [9.488, 6.9, 16.336], [5.849, 0.734, 20.038], [2.328, 4.245, 23.794], [4.074, 9.82, 21.972], [9.324, 5.691, 22.275], [2.324, 1.805, 23.728], [9.534, 8.354, 19.705], [11.026, 1.956, 19.58], [9.325, 9.502, 23.792], [11.075, 4.575, 21.982], [7.733, 7.2, 19.639], [11.074, 8.355, 23.37], [1.902, 5.564, 14.011], [2.545, 9.075, 16.478], [5.825, 1.804, 23.73], [11.067, 1.85, 21.776], [9.404, 4.479, 18.265], [5.825, 4.244, 23.793], [0.607, 6.966, 19.708], [11.066, 7.102, 21.789], [9.322, 7.059, 23.75], [8.225, 7.162, 14.866], [7.573, 1.848, 21.775], [9.303, 0.648, 20.115], [9.324, 0.438, 22.26], [7.466, 2.231, 19.589], [5.827, 5.687, 22.271], [7.576, 3.097, 23.363], [8.95, 0.218, 14.43], [4.383, 9.042, 18.878], [0.6, 0.345, 18.194], [5.802, -0.27, 18.082], [4.075, 8.353, 23.367], [7.577, 4.573, 21.98], [2.326, 9.5, 23.788], [9.172, 9.883, 18.474], [5.824, 9.5, 23.789], [2.322, 7.059, 23.742], [9.326, 4.246, 23.796], [3.904, 7.2, 19.61], [4.023, 2.073, 19.735], [7.575, 8.353, 23.369], [10.609, 2.934, 17.77], [2.325, 5.688, 22.272], [7.576, 9.82, 21.975], [4.072, 7.098, 21.786], [9.386, 4.776, 16.099], [7.236, 8.866, 18.632], [0.542, 9.621, 14.506], [8.45, 2.135, 15.775], [8.877, 5.19, 13.664], [5.805, 5.104, 17.286], [1.823, 3.53, 13.898], [3.782, 6.392, 17.896], [2.316, 3.199, 16.738], [4.276, 2.557, 13.328], [3.812, 10.012, 15.226], [2.866, 5.413, 15.646], [7.698, 3.518, 17.983], [7.029, 9.263, 14.056], [9.334, 3.173, 19.916], [2.25, 6.962, 16.735], [2.32, 3.024, 19.348]]}, "run_times": ["melt and quench of 2 cells with the learned potential PET-MAD, 64 runs (160 atoms): 1,938 to 5,224 s each on 4 vCPUs (AMD EPYC, Intel Xeon).", "r²SCAN relaxation, 127 runs (160 atoms): 118 to 1,087 s each on 16 vCPUs (AMD EPYC, Intel Xeon).", "HSE06 single point, 4 runs (160 atoms): 480 to 941 s each on 16 vCPUs (AMD EPYC, Intel Xeon)."]}